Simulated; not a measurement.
{"material": "amorphous SiO₂/largely crystalline HfO₂ with an oxide layer of 50% Rb and 50% Zr", "family": "dipole layers between amorphous silica and largely crystalline hafnia", "design": {"dopant": "Rb", "codopant": "Zr", "share": 50}, "added_cations_1e14_per_cm2": {"Rb": 3.63, "Zr": 3.63}, "method": "Learned potentials made this structure. NEP89 quenched the two films, and PET-MAD relaxed them, and then, with every mass set to 25 u, melted the middle of the stack at 5000 K, held it at 3200 K for 4.5 ps, cooled it to 1400 K in 9 ps and then to 100 K, and relaxed it. r²SCAN at 500 eV (PAW, Γ point, dipole correction) then relaxed it for up to 12 steps, towards 0.12 eV/Å. Atoms tagged 0 stayed where the potentials put them, and those tagged 2 moved as one body. The undoped stacks' and crystalline oxides' values were calculated beforehand in the DFT code, with the same PAW files. A threshold shift is the vacuum step of a blank, which is the same stack with a layer of HfO₂, less this stack's.", "check_against_measurements": "This method missed its check: for six elements, differences between mean shifts were 0.32 V off, where 0.25 was allowed and predicting no change gives 0.44. That supports a large change's direction, and not its size. The other quantities are unchecked. No measured shift was compared for Rb. No measured shift was compared for Zr.", "limits": "There is no silicon channel, gate metal or fixed charge, and the layer was put at the interface by hand. The potentials have no explicit long-range electrostatics. PET-MAD's energies favour large dipoles more than r²SCAN's do, so it probably exaggerates differences between layers. The slab's free faces can set its gap. The melt's height is fixed by an assumed volume for each oxide, which the added thickness mostly repeats.", "note": "This is one small glass. Its step scatters from glass to glass by 0.6 to 1.2 V, depending on the layer, so only the mean of many is a prediction. A state's shares are as the DFT code divides it among the atoms, and another division would give other shares.", "zero_of_the_shifts": "The blank only adds HfO₂ to HfO₂, which should shift nothing, yet its vacuum step lies 0.26 ± 0.05 V from that of the stack with no layer, for an unknown cause. So the zero of these shifts is unsure by about that much, and those from the blank were mostly more negative than the measured ones.", "threshold_shift_of_all_cells_V": {"mean": -1.13, "standard_error": 0.084, "cells": 127, "mean_from_the_stack_with_no_layer": -0.869}, "r2SCAN": {"vacuum_step_hafnia_less_silica_eV": 0.121, "slab_gap_eV": 3.622, "highest_filled_state_shares": {"O": 0.96, "Si": 0.0, "Hf": 0.04, "Zr": 0.0, "Rb": 0.0}, "lowest_empty_state_shares": {"O": 0.58, "Si": 0.28, "Hf": 0.01, "Zr": 0.04, "Rb": 0.09}, "threshold_shift_V": -1.137, "largest_force_left_eV_per_angstrom": 0.077, "dopants": {"Rb": {"effective_coordination_number": 5.05, "oxygen_bond_angstrom": 2.949, "share_of_its_oxygens_on_Si": 0.45, "share_of_its_oxygens_on_Hf": 0.4}, "Zr": {"effective_coordination_number": 4.94, "oxygen_bond_angstrom": 2.057, "share_of_its_oxygens_on_Si": 0.24, "share_of_its_oxygens_on_Hf": 0.59}}, "Si_O_Si_bridges": 46, "oxygens_on_one_Si": 4, "O_O_bonds": 0}, "structure_from_the_learned_potentials": {"cell_angstrom": [10.5, 10.5, 30.0], "elements": "O Si O O O Si Si Si Si O O Si O O O O Si O O O O O O Si O Si O O O O O Si O O O O Si O O Si O O Si O Si Si O O O Si Si Si Si O Si Si O Si O O O Si Si O O O O O O O O O O Hf O O O Hf Hf Hf O O O Hf O O O O Hf Hf Hf Hf O Hf Hf O O O O O Hf Hf O O O Hf Hf Hf O O O O O O O Hf O O O O O O O Hf O O Hf Hf Hf O O Hf O O O O Hf O O O O O O Hf Zr O O Zr Rb O Rb O Rb Zr O Rb O Zr O O O O", "tags": "100111011111110000011000110101110111101010111000010100011101000001110001222211122121211111112122112221212221222211121112211212122111221122112212111111111111111111", "positions_angstrom": [[4.677, 9.683, 12.358], [4.524, 10.298, 6.141], [1.972, 4.996, 6.687], [3.413, 0.076, 10.241], [1.516, 4.114, 10.618], [4.256, 3.159, 12.381], [3.104, 3.962, 7.258], [10.386, 6.202, 13.752], [5.604, 8.601, 11.535], [1.054, 8.264, 10.732], [8.833, 6.139, 13.119], [1.54, 8.295, 12.28], [3.552, 1.638, 12.61], [7.278, 2.924, 10.704], [4.598, 0.019, 7.779], [3.506, 0.895, 5.478], [0.924, 6.164, 7.152], [7.426, 4.479, 6.534], [9.435, 8.549, 8.851], [0.824, 5.14, 12.939], [7.205, 8.818, 11.766], [1.912, 10.171, 7.083], [0.801, 6.593, 8.722], [9.848, 1.529, 6.486], [0.398, 7.756, 13.341], [8.731, 5.722, 11.538], [3.828, 8.836, 5.917], [6.849, 0.795, 11.956], [4.62, 3.964, 6.59], [0.593, 2.401, 12.332], [5.22, 7.063, 16.968], [10.466, 7.589, 9.696], [3.237, 8.404, 8.436], [5.759, 2.994, 12.92], [2.775, 7.311, 12.774], [3.43, 5.952, 10.735], [3.422, 0.13, 11.891], [7.57, 10.186, 7.734], [9.504, 4.307, 11.385], [2.565, 8.672, 6.961], [9.188, 10.385, 12.734], [9.697, 3.078, 6.892], [7.092, 2.364, 12.212], [5.259, 7.119, 12.184], [3.878, 6.238, 12.239], [2.15, 1.126, 6.361], [9.974, 0.565, 7.799], [9.91, 5.659, 6.768], [6.497, 2.114, 7.122], [3.024, 4.479, 10.242], [7.138, 0.727, 6.551], [8.052, 10.243, 11.626], [8.919, 4.444, 7.24], [8.658, 4.427, 8.859], [4.135, 9.626, 9.064], [7.321, 4.246, 9.784], [5.285, 8.842, 9.949], [0.502, 3.923, 11.865], [6.092, 4.233, 8.736], [2.096, 9.837, 12.517], [2.488, 2.455, 7.257], [8.942, 10.105, 8.617], [6.124, 3.7, 7.193], [1.508, 7.546, 6.478], [8.492, 1.073, 5.706], [7.272, 5.476, 10.876], [8.616, 0.069, 10.135], [9.482, 6.838, 10.699], [3.309, 4.565, 8.723], [6.03, 0.002, 5.605], [0.724, 1.404, 5.628], [4.055, 3.355, 10.807], [3.607, 2.784, 22.704], [5.357, 3.901, 22.985], [0.11, 5.311, 22.503], [5.35, 5.272, 24.454], [1.868, 6.78, 20.674], [7.007, 0.288, 20.353], [7.167, 5.621, 20.368], [7.11, 1.318, 24.095], [7.108, 0.061, 22.513], [8.72, 1.456, 20.647], [1.856, 0.022, 24.467], [5.376, 2.98, 19.117], [7.104, 8.035, 22.696], [0.662, 4.557, 18.664], [1.753, 9.435, 20.694], [8.829, 9.418, 20.9], [1.941, 8.299, 19.052], [3.699, 0.294, 20.359], [0.201, 5.657, 20.328], [1.928, 2.887, 19.2], [3.595, 5.312, 22.504], [8.654, 2.933, 19.06], [8.86, 3.9, 22.988], [8.854, 5.274, 24.455], [1.87, 1.402, 20.598], [7.042, 9.413, 18.806], [8.862, 0.022, 24.465], [5.357, 0.022, 24.468], [5.354, 9.152, 22.995], [3.544, 5.647, 20.466], [3.604, 0.06, 22.511], [3.839, 9.37, 18.89], [0.109, 2.785, 22.706], [3.6, 6.563, 24.089], [1.858, 3.902, 22.992], [10.462, 0.44, 20.463], [0.109, 0.062, 22.507], [0.103, 8.036, 22.699], [5.361, 2.465, 24.515], [1.85, 7.715, 24.518], [8.932, 6.726, 20.686], [5.364, 1.474, 20.628], [5.393, 9.439, 20.891], [3.608, 1.315, 24.095], [5.336, 6.699, 20.325], [9.957, 9.963, 18.692], [5.328, 4.192, 20.844], [1.86, 2.464, 24.522], [5.355, 7.712, 24.517], [7.337, 6.944, 18.761], [5.161, 3.711, 17.082], [7.102, 6.565, 24.084], [8.978, 4.206, 20.693], [7.1, 5.311, 22.499], [5.451, 8.024, 18.774], [8.855, 9.153, 22.991], [0.109, 1.314, 24.095], [3.671, 1.75, 18.825], [7.061, 4.267, 18.932], [8.823, 8.222, 19.279], [7.111, 2.786, 22.701], [8.85, 7.715, 24.516], [0.042, 1.898, 18.987], [1.86, 4.183, 20.884], [1.853, 9.153, 22.992], [3.603, 8.036, 22.705], [2.422, 5.148, 16.202], [3.566, 4.305, 18.951], [1.854, 5.273, 24.466], [8.858, 2.465, 24.522], [9.24, 3.452, 17.219], [0.103, 6.567, 24.089], [4.06, 5.366, 17.202], [8.231, 2.58, 13.321], [1.582, 2.398, 17.115], [0.432, 0.623, 17.218], [7.396, 4.607, 15.613], [3.337, 6.844, 18.65], [3.968, 1.447, 16.021], [10.09, 0.374, 15.453], [8.305, 8.675, 14.813], [9.938, 1.624, 13.807], [1.695, 9.643, 17.407], [2.407, 7.896, 15.515], [3.899, 4.724, 12.98], [0.514, 4.201, 16.479], [0.126, 7.316, 18.818], [7.022, 1.732, 18.739], [10.306, 5.982, 15.323], [0.142, 3.1, 14.888]]}, "structure_after_r2SCAN": {"cell_angstrom": [10.5, 10.5, 30.0], "elements": "O Si O O O Si Si Si Si O O Si O O O O Si O O O O O O Si O Si O O O O O Si O O O O Si O O Si O O Si O Si Si O O O Si Si Si Si O Si Si O Si O O O Si Si O O O O O O O O O O Hf O O O Hf Hf Hf O O O Hf O O O O Hf Hf Hf Hf O Hf Hf O O O O O Hf Hf O O O Hf Hf Hf O O O O O O O Hf O O O O O O O Hf O O Hf Hf Hf O O Hf O O O O Hf O O O O O O Hf Zr O O Zr Rb O Rb O Rb Zr O Rb O Zr O O O O", "tags": "100111011111110000011000110101110111101010111000010100011101000001110001222211122121211111112122112221212221222211121112211212122111221122112212111111111111111111", "positions_angstrom": [[4.695, 9.737, 12.34], [4.524, 10.298, 6.141], [1.972, 4.996, 6.687], [3.424, 0.101, 10.215], [1.551, 4.257, 10.637], [4.264, 3.21, 12.378], [3.104, 3.962, 7.258], [10.395, 6.342, 13.717], [5.631, 8.648, 11.542], [1.078, 8.322, 10.676], [8.843, 6.213, 13.104], [1.557, 8.374, 12.227], [3.578, 1.683, 12.585], [7.286, 2.955, 10.708], [4.598, 0.019, 7.779], [3.506, 0.895, 5.478], [0.924, 6.164, 7.152], [7.426, 4.479, 6.534], [9.435, 8.549, 8.851], [0.841, 5.272, 12.933], [7.23, 8.877, 11.759], [1.912, 10.171, 7.083], [0.801, 6.593, 8.722], [9.848, 1.529, 6.486], [0.395, 7.88, 13.272], [8.75, 5.751, 11.539], [3.828, 8.836, 5.917], [6.862, 0.843, 11.96], [4.62, 3.964, 6.59], [0.71, 2.52, 12.366], [5.332, 7.463, 16.905], [10.481, 7.608, 9.689], [3.237, 8.404, 8.436], [5.766, 3.05, 12.913], [2.779, 7.375, 12.705], [3.547, 6.01, 10.696], [3.446, 0.184, 11.868], [7.57, 10.186, 7.734], [9.536, 4.343, 11.403], [2.565, 8.672, 6.961], [9.215, 10.492, 12.741], [9.697, 3.078, 6.892], [7.103, 2.409, 12.226], [5.288, 7.178, 12.215], [3.904, 6.301, 12.226], [2.15, 1.126, 6.361], [9.974, 0.565, 7.799], [9.91, 5.659, 6.768], [6.497, 2.114, 7.122], [3.07, 4.544, 10.249], [7.138, 0.727, 6.551], [8.079, 10.301, 11.643], [8.919, 4.444, 7.24], [8.658, 4.427, 8.859], [4.135, 9.626, 9.064], [7.322, 4.267, 9.787], [5.288, 8.85, 9.949], [0.552, 4.031, 11.887], [6.092, 4.233, 8.736], [2.112, 9.906, 12.476], [2.488, 2.455, 7.257], [8.942, 10.105, 8.617], [6.124, 3.7, 7.193], [1.508, 7.546, 6.478], [8.492, 1.073, 5.706], [7.294, 5.506, 10.863], [8.631, 0.09, 10.13], [9.516, 6.854, 10.696], [3.309, 4.565, 8.723], [6.03, 0.002, 5.605], [0.724, 1.404, 5.628], [4.078, 3.4, 10.801], [3.751, 3.238, 22.664], [5.501, 4.355, 22.945], [0.255, 5.765, 22.464], [5.495, 5.726, 24.414], [2.007, 7.217, 20.622], [7.144, 0.712, 20.314], [7.309, 6.05, 20.329], [7.254, 1.772, 24.055], [7.252, 0.515, 22.473], [8.863, 1.887, 20.611], [2.0, 0.476, 24.427], [5.521, 3.409, 19.098], [7.249, 8.489, 22.656], [0.767, 4.956, 18.597], [1.892, 9.874, 20.644], [8.976, 9.853, 20.849], [2.106, 8.707, 19.033], [3.844, 0.722, 20.336], [0.337, 6.084, 20.278], [2.071, 3.299, 19.179], [3.74, 5.766, 22.464], [8.797, 3.34, 19.057], [9.005, 4.354, 22.948], [8.998, 5.729, 24.415], [2.012, 1.844, 20.588], [7.169, 9.834, 18.749], [9.007, 0.476, 24.425], [5.502, 0.477, 24.428], [5.499, 9.607, 22.955], [3.687, 6.071, 20.425], [3.748, 0.514, 22.471], [3.983, 9.784, 18.861], [0.254, 3.239, 22.666], [3.745, 7.017, 24.049], [2.002, 4.356, 22.952], [10.611, 0.862, 20.432], [0.253, 0.516, 22.467], [0.248, 8.49, 22.659], [5.505, 2.919, 24.475], [1.994, 8.169, 24.479], [9.077, 7.162, 20.638], [5.509, 1.916, 20.598], [5.539, 9.885, 20.848], [3.753, 1.77, 24.055], [5.471, 7.13, 20.263], [10.067, 10.393, 18.634], [5.469, 4.641, 20.799], [2.004, 2.919, 24.482], [5.5, 8.166, 24.477], [7.477, 7.366, 18.716], [5.265, 4.086, 17.042], [7.247, 7.019, 24.044], [9.128, 4.648, 20.655], [7.244, 5.765, 22.46], [5.592, 8.429, 18.709], [9.0, 9.607, 22.951], [0.254, 1.768, 24.055], [3.807, 2.169, 18.813], [7.211, 4.68, 18.901], [8.965, 8.644, 19.239], [7.256, 3.24, 22.661], [8.995, 8.169, 24.476], [0.201, 2.305, 18.959], [1.994, 4.626, 20.826], [1.998, 9.607, 22.952], [3.747, 8.49, 22.665], [2.512, 5.519, 16.167], [3.707, 4.724, 18.91], [1.998, 5.727, 24.426], [9.003, 2.92, 24.482], [9.366, 3.746, 17.186], [0.248, 7.021, 24.049], [4.175, 5.751, 17.14], [8.24, 2.66, 13.32], [1.733, 2.763, 17.063], [0.547, 1.006, 17.183], [7.495, 4.644, 15.476], [3.469, 7.248, 18.592], [4.179, 1.6, 16.199], [10.216, 0.552, 15.43], [8.449, 8.835, 15.003], [9.998, 1.777, 13.818], [1.836, 10.066, 17.369], [2.34, 8.233, 15.467], [3.891, 4.778, 12.952], [0.62, 4.478, 16.448], [0.271, 7.754, 18.76], [7.159, 2.144, 18.701], [10.338, 6.201, 15.293], [0.1, 3.299, 14.881]]}, "run_times": ["melt and quench of 2 cells with the learned potential PET-MAD, 64 runs (162 atoms): 2,123 to 4,220 s each on 4 vCPUs (AMD EPYC, Intel Xeon).", "r²SCAN relaxation, 127 runs (162 atoms): 100 to 1,238 s each on 16 vCPUs (AMD EPYC, Intel Xeon).", "HSE06 single point, 4 runs (162 atoms): 411 to 592 s each on 16 vCPUs (AMD EPYC)."]}